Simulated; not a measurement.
{"formula": "TaVO4", "space_group": "P2/c", "property": "lattice thermal conductivity", "of": {"temperature_K": 600}, "method": {"name": "the phonons' Boltzmann equation with three-phonon, four-phonon and isotope scattering but none by spins, and wave-like tunnelling between branches, on forces from r²SCAN+U", "program": "The DFT code, phono3py 4.13 and FourPhonon 1.3, with our own scripts for the force constants", "known_error": "In our test of r²SCAN near 300 K on 44 crystals that are bonded in three dimensions, it lay typically 13% above single crystals' measured values and 50% above polycrystals', and one in ten was off by a factor of 2. None of those was a metal or a magnet, or held hydrogen."}, "notes": ["Ta and V are ordered here on sites with like surroundings, over which a real sample may mix them at random. The conductivity is the ordered model's. Scattering by disorder is left out, so the disordered alloy's may be several times lower, above all where it mixes unlike masses.", "The conductivity is a mean over directions, for the perfect lattice as it is at 0 K, whether or not that survives to this temperature.", "The force constants were fitted to the forces in 58 randomly displaced supercells, with Born charges found by perturbation theory with PBEsol+U, on the crystal as relaxed in that, with a U of 2.4 eV on V.", "The forces are those of the antiferromagnetic state that was calculated, at 0 K. Heat that the spins carry is left out, and so is their scattering of phonons. That scattering would lower the lattice's part, above all where the spins are disordered. In our test at 300 K, MnF₂, MnO and MnTe, and NiO and Fe₂O₃ with a U, came out at 0.7 to 1.4 times their measured conductivities, but Cr₂O₃ at 3.4 times.", "The strongest bonds set the cubic forces' share, which says little of a loosely held atom.", "The carriers' medians are weighted by the heat that each mode carries, and that of the free path needn't be the product of the other two. These medians follow whichever modes still carry the heat, so more scattering can raise them.", "Branches are counted from the lowest at each wavevector.", "The phonons' mesh has 729 wavevectors, and a listed mode's share of the heat is that of all its equivalent wavevectors together. The modes nearest Γ also stand for the longer waves that the mesh misses, so their shares, and those of the lowest frequencies, depend on the mesh.", "Tunnelling between branches is in the conductivity, and is left out of the shares of the heat and of the medians.", "The heat capacity and the diffusivity too are the vibrations' alone.", "Wavevectors q are in the reciprocal axes of the conventional cell.", "The values leave out spin–orbit coupling.", "The remaining notes are on the crystal's structure and ground state.", "In our tests on oxides, the gap in r²SCAN with a U missed measured ones by 0.5 eV on average, and was about as often too wide as too narrow.", "r²SCAN+U can choose the wrong magnetic order, or give one to a crystal that really has none."], "structure": {"cell": {"a": 4.642, "b": 5.591, "c": 5.062, "beta": 91.29}, "sites": [["Ta", "2e", 0, 0.1758, 0.25], ["V", "2f", 0.5, 0.6532, 0.25], ["O", "4g", 0.224, 0.1158, 0.5813], ["O", "4g", 0.2688, 0.3832, 0.091]], "relaxed_in": "r²SCAN+U (U = 1 eV on V)", "starting_structure": "a calculated one from the Alexandria database"}, "values": {"conductivity_W_per_m_K": 5.7, "conductivity_by_axis_W_per_m_K": {"a": 5.7, "b": 4.4, "c": 7.1}, "isotopically_pure_conductivity_W_per_m_K": 5.7, "conductivity_in_100_nm_grains_W_per_m_K": 4.3, "conductivity_by_axis_within_one_100_nm_grain_W_per_m_K": {"a": 4.2, "b": 3.3, "c": 5.2}, "frequency_below_which_heat_is_carried_in_100_nm_grains_cm-1": {"50%": 93, "90%": 338}, "percent_of_heat_by_the_lowest_three_branches_in_100_nm_grains": 62, "lattice_thermal_diffusivity_mm2_per_s": 1.7, "isochoric_heat_capacity_MJ_per_m3_K": 3.48, "heat_carriers": {"median_free_path_nm": 25, "median_speed_km_per_s": 3.0, "median_lifetime_ps": 6.2, "percent_of_heat_capacity_that_carries_half_the_heat": 0.74}, "frequency_below_which_heat_is_carried_cm-1": {"50%": 70, "90%": 288}, "percent_of_heat_by_frequency_cm-1": {"0 to 50": 34, "50 to 100": 33, "100 to 150": 10, "150 to 200": 6, "200 to 250": 5, "250 to 300": 3, "300 to 350": 3, "350 to 400": 2, "400 to 450": 1, "over 450": 4}, "percent_of_heat_by_branch": {"1": 27, "2": 23, "3": 23, "4": 4, "5": 3, "6": 3, "7 to 36": 18}, "modes_that_carry_the_most_heat": [{"branch": 3, "at": "q = (0, 0, 1/9)", "equivalent_wavevectors": 2, "frequency_cm-1": 50, "speed_km_per_s": 6.6, "lifetime_ps": 26, "percent_of_heat": 3.6}, {"branch": 3, "at": "q = (1/9, 0, 0)", "equivalent_wavevectors": 2, "frequency_cm-1": 49, "speed_km_per_s": 6.1, "lifetime_ps": 23, "percent_of_heat": 3.0}, {"branch": 3, "at": "q = (0, 1/9, 0)", "equivalent_wavevectors": 2, "frequency_cm-1": 45, "speed_km_per_s": 6.6, "lifetime_ps": 20, "percent_of_heat": 2.3}, {"branch": 2, "at": "q = (0, 0, 1/9)", "equivalent_wavevectors": 2, "frequency_cm-1": 28, "speed_km_per_s": 4.0, "lifetime_ps": 46, "percent_of_heat": 2.2}, {"branch": 1, "at": "q = (1/9, 1/9, 0)", "equivalent_wavevectors": 4, "frequency_cm-1": 31, "speed_km_per_s": 2.9, "lifetime_ps": 47, "percent_of_heat": 2.2}, {"branch": 3, "at": "q = (0, 1/9, 1/9)", "equivalent_wavevectors": 4, "frequency_cm-1": 64, "speed_km_per_s": 6.0, "lifetime_ps": 11, "percent_of_heat": 2.0}, {"branch": 1, "at": "q = (0, 0, 1/9)", "equivalent_wavevectors": 2, "frequency_cm-1": 25, "speed_km_per_s": 3.4, "lifetime_ps": 58, "percent_of_heat": 2.0}, {"branch": 2, "at": "q = (1/9, 0, 0)", "equivalent_wavevectors": 2, "frequency_cm-1": 30, "speed_km_per_s": 3.7, "lifetime_ps": 40, "percent_of_heat": 1.9}], "heat_capacity_weighted_anharmonic_linewidth_percent_of_frequency": 3.4, "cubic_forces_at_classical_thermal_displacements_percent_of_harmonic": 21, "four_phonon_percent_of_heat_carrying_phonons_scattering": 7, "tunnelling_percent_of_conductivity": 11}, "ground_state": {"method": "r²SCAN+U", "program": "dft", "energy_above_hull_meV_per_atom": 0, "magnetic_order": "antiferromagnetic"}, "notes_on_the_results": {"notes": ["The conductivity would be 6% higher without four-phonon scattering, and unchanged in the relaxation-time approximation.", "Our own correction for the longest sound waves, which phono3py's mesh samples poorly, gives 13% of the conductivity.", "The grains' walls are taken to scatter every phonon. The conductivity in grains includes 0.61 W/(m K) of tunnelling, which was calculated again with the walls' scattering added to the modes' widths. The values by axis within one grain include tunnelling.", "Tunnelling isn't calculated again for the mean values without four-phonon scattering and with one isotope of each element, but is held at 0.61 W/(m K).", "By the fitted force constants, the lowest optical mode at Γ is 118 cm⁻¹, moving the atoms mostly along a, with 92% of its kinetic energy on Ta; and the lowest mode of the waves that double the cell, at q = (0, 1/2, 0), is 72 cm⁻¹, moving the atoms mostly along a, with 80% of its kinetic energy on Ta and 12% on V. A mode can be low because its atoms are heavy, so these shares needn't show which atom is held most loosely.", "A separate calculation of its harmonic spectrum, by frozen waves, found no imaginary mode at its own wavevectors."]}, "run_times": {"this_property": ["Drawing of randomly displaced supercells: 3 s on 4 vCPUs (Intel Xeon).", "r²SCAN+U single point, 62 runs (spin-polarised): from 66 s (72 atoms, 12 k-points) to 4.5 min (120 atoms, 12 k-points) on 16 vCPUs (AMD EPYC), summing to 2.2 h.", "PBEsol+U single point, 4 runs (24 atoms, spin-polarised): from 12 s (24 k-points, light settings) to 28 s (36 k-points) on 4 vCPUs (AMD EPYC), summing to 80 s.", "PBEsol+U single point (24 atoms, 150 k-points, spin-polarised): 20 s on 16 vCPUs (AMD EPYC).", "PBEsol+U search for the lowest filling of the orbitals, 2 runs (24 atoms, 12 k-points, spin-polarised, light settings): 10 to 83 s each on 4 vCPUs (AMD EPYC).", "PBEsol+U relaxation (24 atoms, 36 k-points, spin-polarised, 7 steps): 20 s on 16 vCPUs (AMD EPYC).", "PBEsol+U single point with band energies, 2 runs (24 atoms, 150 k-points, spin-polarised): 20 s (bands at 30 k-points) and 28 s (bands at 90 k-points) on 16 vCPUs (AMD EPYC).", "PBEsol+U DFPT permittivity and Born charges with their ground state (24 atoms, 75 k-points, 144-point k-mesh for the field's response in a reduced basis, spin-polarised): 3.6 min on 16 vCPUs (AMD EPYC).", "phono3py and FourPhonon, phonon Boltzmann transport with three-phonon scattering and randomly sampled four-phonon processes, after a fit of force constants to given forces (12 atoms, 729 three-phonon q-points): 6.2 min on 16 vCPUs (AMD EPYC).", "Together these used 38 vCPU-hours."]}}